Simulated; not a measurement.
{"formula": "K2WBr4Cl2", "space_group": "C2/m", "property": "Bader charges", "method": {"name": "r²SCAN+U+rVV10 (U = 3 eV on W), with Bader's analysis of the density", "program": "our DFT code", "known_error": "In our tests on over 100 crystals, our DFT code's and VASP's mean charges of an element differed by 0.01 e in the median, and by about 0.3 e at most, in perchlorates, where our DFT code's match a calculation with all the electrons."}, "notes": ["A Bader charge is not an oxidation state: in a salt it's usually smaller, and in an alloy it also counts how the atoms share the space.", "Our own script averages the atoms' charges, and gives any maximum of the density on a bond between two like atoms of a non-metal or metalloid to those atoms.", "The values leave out spin–orbit coupling.", "The remaining notes are on the crystal's structure and ground state.", "The magnetic orders were compared without spin–orbit coupling, which is strong on W, and can change which is lowest.", "r²SCAN+U+rVV10 can choose the wrong magnetic order, or give one to a crystal that really has none."], "caution": "The crystal's structure or ground state is in some doubt; see the notes after the results.", "values": {"mean_charges_e": {"K": 0.88, "W": 1.94, "Br": -0.6, "Cl": -0.64}, "mean_basin_volumes_Å3": {"K": 22.1, "W": 13.8, "Br": 36.0, "Cl": 30.1}}, "structure": {"cell": {"a": 12.202, "b": 7.336, "c": 7.517, "beta": 128.8}, "sites": [["K", "4i", 0.2487, 0, 0.7727], ["W", "2a", 0, 0, 0], ["Br", "8j", 0.0319, 0.2451, 0.2723], ["Cl", "4i", 0.2456, 0, 0.1948]], "relaxed_in": "r²SCAN+U+rVV10 (U = 3 eV on W)", "starting_structure": "a calculated one, made by putting other elements into a structure from the Materials Project or the Crystallography Open Database and relaxing it with the learned potential PET-OMat"}, "ground_state": {"method": "r²SCAN+U+rVV10", "program": "our DFT code", "energy_above_hull_meV_per_atom": 1, "magnetic_order": "antiferromagnetic"}, "notes_on_the_results": {"notes": ["The remaining notes are on the crystal's structure and ground state.", "The gap in r²SCAN+U+rVV10 may be too narrow, but a U on Mo or W can also open a gap in a crystal that is really a metal."]}, "run_times": {"this_property": ["Our DFT code, r²SCAN+U+rVV10 single point with Bader charges (18 atoms, 72 k-points, spin-polarised): 59 s on 16 vCPUs (Intel Xeon)."]}}